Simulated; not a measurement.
{"formula": "CoIr3", "space_group": "P4/mmm", "property": "optical response and colour of a metal", "method": {"name": "r²SCAN", "program": "dft", "known_error": "In our tests on 21 metals, its reflectance near 633 nm missed the measured one by 4 percentage points in the median, but by 19 to 28 in copper, TiN and AuAl₂, and in an earlier test by 38 in VN."}, "notes": ["The spectrum is that of independent particles, without local fields or spin–orbit coupling. The free electrons' damping isn't calculated, but taken as 0.1 eV. The transitions between bands are smeared by 0.1 eV, and their lifetimes, which would smooth peaks and dips, are left out.", "A reflectance is a flat surface's at normal incidence, and the colour is that of its mirror reflection in daylight. They and ε are means over polarisations. The film is free-standing and has that mean ε, and the sunlight is AM1.5G. The sphere is far smaller than the wavelength, and a value for a range is a mean over photon energy.", "These are the figures of the magnetic order that is given, and can change much with that order. The plasma energy and colour can be far off if the moments are false.", "The lowest plasmon is taken as the first energy at which ε₁ rises through zero with an ε₂ under 2, or under 5 if that zero is sharp.", "The remaining notes are on the crystal's structure and ground state.", "r²SCAN puts the magnetic metals Cr, Fe and Co too low in energy beside many of their compounds, so one that has been made can seem unstable, most of all where that element is among its competing phases.", "r²SCAN can give a metal moments that are too large, or that the real one lacks, and can choose the wrong order."], "caution": "The crystal's structure or ground state is in some doubt; see the notes after the results.", "structure": {"cell": {"a": 2.698, "c": 7.382}, "sites": [["Co", "1a", 0, 0, 0], ["Ir", "1b", 0, 0, 0.5], ["Ir", "2h", 0.5, 0.5, 0.2401]], "relaxed_in": "r²SCAN", "starting_structure": "a calculated one from the Alexandria database"}, "values": {"unscreened_plasma_energy_of_free_electrons_eV": 7.44, "least_unscreened_plasma_energy_over_polarisations_eV": 6.6, "polarisation_of_plasmon_and_onset": "across c", "lowest_plasmon_eV": null, "interband_onset_eV": null, "reflectance_percent": {"450 nm": 73, "550 nm": 74, "633 nm": 75, "650 nm": 75}, "permittivity_at_633_nm": {"ε1": -24, "ε2": 38}, "interband_ε2": {"0.5 eV": 146, "0.75 eV": 93, "1 eV": 80, "1.25 eV": 59, "1.5 eV": 48, "2 eV": 36, "3 eV": 17, "5 eV": 6.6}, "plasmonic_quality_−ε1/ε2_at_633_nm": 0.63, "colour_CIELAB": {"L*": 89, "a*": 0, "b*": 1, "C*": 1}, "sunlight_absorbed_by_an_opaque_piece_percent": 23, "daylight_through_a_10_nm_film_percent": 10, "width_of_hyperbolic_range_eV": 0.0, "absorption_of_a_small_sphere_in_water_um2_per_um3": {"400 to 700 nm": 7.8, "700 to 1350 nm": 2.0}, "mean_interband_ε2_from_800_to_2500_nm": 79}, "ground_state": {"method": "r²SCAN", "program": "dft", "energy_above_hull_meV_per_atom": 30, "magnetic_order": "ferromagnetic"}, "notes_on_the_results": {"notes": ["The free electrons' plasma energy is 7.44 eV (7.8 across c and 6.6 along c). The plasmon is given for light polarised across c, where the crystal conducts best. That polarisation's ε₁ first rises through zero at 8.29 eV, but with an ε₂ of 3.7 that is too damped to count as a plasmon. With such a loss a zero counts only if its width is under a fifth of its energy, and this one's width is 8.14 eV. That polarisation has no plasmon up to 24 eV.", "For light polarised across c, the ε₂ of the transitions between bands is already over 1 at 0.3 eV, the lowest energy that is looked at, so no onset is given.", "The absorption of a small sphere of it in water has no strong, clear peak between 0.5 and 5 eV, but rises to 54 μm² per μm³ by 5 eV. The sphere's plasmon needs ε₁ near −3.5 and a small ε₂.", "The remaining notes are on the crystal's structure and ground state.", "Another structure of this formula, one built by analogy with a form of NiIr₃, in space group I4/mmm, lies 27 meV per atom below the crystal."]}, "run_times": {"this_property": ["r²SCAN single point with independent-particle optics (4 atoms, 4,624 k-points, 2,312-point k-mesh for the optics, 75 bands, k·p interpolation between the k-points, spin-polarised): 2.6 min on 4 vCPUs (AMD EPYC)."]}}